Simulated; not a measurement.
{"formula": "HoH2Br", "space_group": "R-3m", "property": "effective masses", "method": {"name": "r²SCAN+rVV10 without spin–orbit coupling or phonons, as the bare bands' conductivity masses, averaged over each edge's carriers at 300 K", "program": "Our DFT code and BoltzTraP2 26.3.1", "known_error": "We have no test with 4f electrons in the core, and in our tests against HSE06 with spin–orbit coupling, r²SCAN's mean masses were 8% off for the electrons of 12 semiconductors and 13% off for the holes of nine, which were mostly too light."}, "notes": ["A carrier's mass is the harmonic mean over directions.", "The distance to the next band is the least at one k-point, among the states within 0.1 eV of the edge.", "Real 4f levels, which are left out, can lie within the gap, and then take the place of a band edge.", "Coordinates of k are in the reciprocal axes of the conventional cell.", "The remaining notes are on the crystal's structure and ground state.", "Ho is calculated as trivalent, with its 4f electrons held in the core, so their moment and levels are left out. Its PAW file is pslibrary's, regenerated with an added f projector that was set by agreement with VASP.", "The gap in r²SCAN+rVV10 is typically 20 to 30% too narrow, by our tests."], "values": {"electron_mass_mₑ": 0.81, "electron_masses_by_direction_mₑ": {"in the ab plane": 0.75, "along c": 0.98}, "electron_density_of_states_mass_mₑ": 2.7, "effective_density_of_conduction_states_at_300_K_per_cm3": 1.1e+20, "conduction_bottom_at": "near k = (0.1, 0.1, 0)", "distance_to_the_next_conduction_band_eV": 0.43, "hole_mass_mₑ": 0.28, "hole_masses_by_direction_mₑ": {"in the ab plane": 0.18, "along c": 40}, "hole_density_of_states_mass_mₑ": 0.65, "effective_density_of_valence_states_at_300_K_per_cm3": 1.3e+19, "valence_top_at": "Γ", "distance_to_the_next_valence_band_eV": 1.69}, "structure": {"cell": {"a": 3.706, "c": 30.67}, "sites": [["Ho", "6c", 0, 0, 0.1152], ["H", "6c", 0, 0, 0.1865], ["H", "6c", 0, 0, 0.4548], ["Br", "6c", 0, 0, 0.281]], "relaxed_in": "r²SCAN+rVV10", "starting_structure": "a calculated one, made by putting other elements into a structure from the Materials Project or the Crystallography Open Database and relaxing it with the learned potential PET-OMat"}, "ground_state": {"method": "r²SCAN+rVV10", "program": "our DFT code", "energy_above_hull_meV_per_atom": 0, "magnetic_order_without_4f_moments": "none"}, "run_times": {"this_property": ["Our DFT code, r²SCAN+rVV10 single point with band energies, 3 runs (8 atoms, 100 k-points): from 6 s (bands at 1 k-point) to 12 s (bands at 66 k-points) on 4 vCPUs (Intel Xeon), summing to 28 s.", "Our DFT code, r²SCAN+rVV10 single point with band energies, 4 runs (8 atoms, 100 k-points): from 3 s (bands at 320 k-points) to 9 s (bands at 260 k-points) on 16 vCPUs, summing to 24 s.", "BoltzTraP2, band interpolation and Boltzmann transport (8 atoms, 5 bands, 618 irreducible k-points): 40 s on 4 vCPUs (Intel Xeon).", "Together these used 11 vCPU-minutes."]}}